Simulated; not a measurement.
{"formula": "YCu2ScO2Se2", "space_group": "P4mm", "property": "relaxed structure and formation energy", "method": {"name": "r²SCAN", "program": "dft", "known_error": "On compounds other than oxides and halides in our tests, it missed measured formation enthalpies by 0.06 eV per atom and volumes by 1.6% on average. Its competing phases and elements may have used one too. Put on one zero, their energies agreed within 0.13 meV per atom in nine of ten, but about one magnetic run in fifty ended in another state."}, "notes": ["A learned potential took the relaxation's first steps, and DFT finished it. No distortion of lower symmetry was looked for, except any that an order of spins or orbitals brings, so the crystal may be unstable against one.", "The hull is built from a list of measured and predicted phases of these elements, in the same method. Most of those were relaxed by a learned potential and then loosely by DFT, which in a few left the potential's cell as it was.", "In our tests the cohesive energies of 22 transition metals missed by 0.4 eV per atom on average, and a compound carries its elements' errors in proportion.", "A label such as Se1 counts that element's sites, in the structure's order.", "Our list of phases has no other structure of this formula, so none was compared.", "r²SCAN puts Cu's and Ag's filled d levels too high, so such a compound's gap is typically 0.6 to 1.1 eV too narrow, and can close."], "caution": "Some of these results are doubtful; see the notes after them.", "structure": {"cell": {"a": 3.777, "c": 8.738}, "sites": [["Y", "1a", 0, 0, 0], ["Cu", "2c", 0.5, 0, 0.3764], ["Sc", "1b", 0.5, 0.5, 0.7583], ["O", "2c", 0.5, 0, 0.8634], ["Se", "1a", 0, 0, 0.5595], ["Se", "1b", 0.5, 0.5, 0.1841]], "relaxed_in": "r²SCAN", "before_relaxation": {"source": "a calculated one from the Open Quantum Materials Database", "space_group": "P4mm", "cell": {"a": 3.784, "c": 8.723}, "sites": [["Y", "1a", 0, 0, 0], ["Cu", "2c", 0.5, 0, 0.3725], ["Sc", "1b", 0.5, 0.5, 0.7541], ["O", "2c", 0.5, 0, 0.8606], ["Se", "1a", 0, 0, 0.5571], ["Se", "1b", 0.5, 0.5, 0.1812]]}}, "values": {"formation_energy_eV_per_atom": -2.091, "energy_above_hull_meV_per_atom": 52, "cohesive_energy_eV_per_atom": 5.42, "band_gap_eV": 1.39, "gap_is_direct": false, "least_direct_gap_eV": 1.65, "density_g_per_cm3": 6.01, "volume_Å3_per_atom": 15.58, "magnetic_order": "none", "dimensions_of_bonding": 3, "is_polar": true, "nearest_neighbours_Å": {"Sc–O": 2.1, "Y–O": 2.23, "Cu–Se": 2.47}, "neighbours": {"Y": "4 O at 2.23 Å and 4 Se at 3.12 Å [YO₄Se₄ square antiprism; 1 more Se at 3.85 Å]", "Cu": "4 Se (2 at 2.47 and 2 at 2.53 Å) and 4 Cu at 2.67 Å [CuSe₄ tetrahedron, angles 97 to 115°]", "Sc": "4 O at 2.10 Å and 4 Se at 3.19 Å [1 more Se at 3.72 Å]", "O": "2 Sc at 2.10 Å and 2 Y at 2.23 Å", "Se1": "4 Cu at 2.47 Å and 4 Sc at 3.19 Å", "Se2": "4 Cu at 2.53 Å and 4 Y at 3.12 Å"}, "shortest_distances_of_other_pairs_Å": {"Y–Sc": 3.41, "Y–Y": 3.78, "Sc–Sc": 3.78, "Y–Cu": 3.79, "Cu–Sc": 3.83}, "lowest_mixture_of_other_formulas": [{"formula": "Cu3Se2", "space_group": "P-42_1m", "share_of_atoms": 0.312, "formation_energy_eV_per_atom": -0.191, "structure_is_from": "the Materials Project"}, {"formula": "Sc2O3", "space_group": "Ia-3", "share_of_atoms": 0.312, "formation_energy_eV_per_atom": -3.857, "structure_is_from": "the Materials Project"}, {"formula": "Y2Se3", "space_group": "Fddd", "share_of_atoms": 0.156, "formation_energy_eV_per_atom": -2.198, "structure_is_from": "the Materials Project"}, {"formula": "Y2O2Se", "space_group": "P-3m1", "share_of_atoms": 0.156, "formation_energy_eV_per_atom": -3.421, "structure_is_from": "the Materials Project"}, {"formula": "Cu", "share_of_atoms": 0.062}], "energy_above_that_mixture_meV_per_atom": 52}, "notes_on_the_results": {"notes": ["In a separate calculation of its elastic constants at 0 K, a strain lowered the structure's energy, so it came out mechanically unstable. These values are for it undistorted.", "Through its 4 O and 4 Se, Y shares faces with 4 Y, edges with 4 Cu and 4 Sc, and corners with 4 Y and 8 Cu. Through its 4 Se, Cu shares edges with 2 Y, 4 Cu and 2 Sc, and corners with 4 Y, 4 Cu (Cu–Se–Cu 97 to 99°) and 4 Sc. Through its 4 O and 4 Se, Sc shares faces with 4 Sc, edges with 4 Y and 4 Cu, and corners with 8 Cu and 4 Sc.", "The formation energy is relative to hcp Y (ferromagnetic in r²SCAN, unlike the real metal; the moments lower that metal by about 40 meV per Y atom), fcc Cu, hcp Sc (ferromagnetic in r²SCAN, unlike the real metal; the moments lower that metal by about 40 meV per Sc atom), O₂ molecules and trigonal Se.", "No moments survive from a start with parallel spins.", "The band gap is indirect, from Γ to M. The least direct gap lies at Γ."]}, "run_times": {"relaxation_and_ground_state": ["The learned potential PET-MAD, first guess at the structure, which DFT may not use (8 atoms): 13 s on 4 vCPUs (Intel Xeon).", "r²SCAN single point, 2 runs (8 atoms): 10 s (72 k-points, spin-polarised) and 14 s (294 k-points) on 4 vCPUs (AMD EPYC).", "r²SCAN relaxation (8 atoms, 72 k-points, 6 steps): 17 s on 4 vCPUs (AMD EPYC).", "r²SCAN single point with band energies, 2 runs (8 atoms, 72 k-points): 9 s (bands at 6 k-points) and 18 s (bands at 64 k-points) on 4 vCPUs (AMD EPYC).", "Together these used 5.4 vCPU-minutes."]}}